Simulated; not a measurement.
{"material": "amorphous SiO₂/largely crystalline HfO₂ with an oxide layer of 75% Nb and 25% Dy", "family": "dipole layers between amorphous silica and largely crystalline hafnia", "design": {"dopant": "Dy", "codopant": "Nb", "share": 75}, "added_cations_1e14_per_cm2": {"Dy": 1.81, "Nb": 5.44}, "method": "Learned potentials made this structure. NEP89 quenched the two films, and PET-MAD relaxed them, and then, with every mass set to 25 u, melted the middle of the stack at 5000 K, held it at 3200 K for 4.5 ps, cooled it to 1400 K in 9 ps and then to 100 K, and relaxed it. r²SCAN in our DFT code at 500 eV (PAW, Γ point, dipole correction) then relaxed it for up to 12 steps, towards 0.12 eV/Å. Atoms tagged 0 stayed where the potentials put them, and those tagged 2 moved as one body. The undoped stacks' and crystalline oxides' values were calculated beforehand in our DFT code, with the same PAW files. A threshold shift is the vacuum step of a blank, which is the same stack with a layer of HfO₂, less this stack's. The learned potential is poor for open 4f shells, so it melted Y in place of Dy, and only the DFT relaxation tells the two apart. There Dy is trivalent, with its 4f electrons held in the core, so their levels are left out of the gap.", "check_against_measurements": "This method missed its check: for six elements, differences between mean shifts were 0.32 V off, where 0.25 was allowed and predicting no change gives 0.44. That supports a large change's direction, and not its size. The other quantities are unchecked. Measured with Dy alone, in other stacks: about −0.25 V from a 1 nm cap, of which an unknown share reached the interface (Van Elshocht et al., Journal of Vacuum Science and Technology B 27, 209, 2009). No measured shift was compared for Nb.", "limits": "There is no silicon channel, gate metal or fixed charge, and the layer was put at the interface by hand. The potentials have no explicit long-range electrostatics. PET-MAD's energies favour large dipoles more than r²SCAN's do, so it probably exaggerates differences between layers. The slab's free faces can set its gap. The melt's height is fixed by an assumed volume for each oxide, which the added thickness mostly repeats.", "note": "This is one small glass. Its step scatters from glass to glass by 0.6 to 1.2 V, depending on the layer, so only the mean of many is a prediction. A state's shares are as our DFT code divides it among the atoms, and another division would give other shares.", "caution": "Some of these results are doubtful; see the notes after them.", "zero_of_the_shifts": "The blank only adds HfO₂ to HfO₂, which should shift nothing, yet its vacuum step lies 0.26 ± 0.05 V from that of the stack with no layer, for an unknown cause. So the zero of these shifts is unsure by about that much, and those from the blank were mostly more negative than the measured ones. This layer's mean shift is negative from the blank and positive from the stack with no layer, so the calculation doesn't show which way it moves a threshold.", "threshold_shift_of_all_cells_V": {"mean": -0.151, "standard_error": 0.07, "cells": 128, "mean_from_the_stack_with_no_layer": 0.113}, "r2SCAN": {"vacuum_step_hafnia_less_silica_eV": -0.586, "slab_gap_eV": 2.681, "highest_filled_state_shares": {"O": 0.96, "Si": 0.0, "Hf": 0.04, "Dy": 0.0, "Nb": 0.0}, "lowest_empty_state_shares": {"O": 0.36, "Si": 0.01, "Hf": 0.05, "Dy": 0.0, "Nb": 0.58}, "threshold_shift_V": -0.984, "largest_force_left_eV_per_angstrom": 0.081, "dopants": {"Dy": {"effective_coordination_number": 5.87, "oxygen_bond_angstrom": 2.286, "share_of_its_oxygens_on_Si": 0.23, "share_of_its_oxygens_on_Hf": 0.69}, "Nb": {"effective_coordination_number": 4.64, "oxygen_bond_angstrom": 1.917, "share_of_its_oxygens_on_Si": 0.15, "share_of_its_oxygens_on_Hf": 0.74}}, "Si_O_Si_bridges": 45, "oxygens_on_one_Si": 6, "O_O_bonds": 0}, "structure_from_the_learned_potentials": {"cell_angstrom": [10.5, 10.5, 30.0], "elements": "O Si Si O O Si Si O O Si O O O O O O Si Si O O O O O Si O O O O O Si O O Si Si Si O O O O O Si O Si O O Si O Si O O O O O O Si Si Si O Si O Si O O O O O Si Si Si O O O O O O O Hf O O Hf Hf O Hf O Hf O O Hf O O O Hf O O Hf O Hf O O Hf O O O O Hf O O O Hf Hf O O O Hf O Hf O Hf O O O Hf O Hf O Hf O O O Hf O O Hf O O Hf O Hf O O O Hf O O Dy Nb Nb O O Dy O O O O Nb O O O Nb O O O Nb O Nb O O O O O", "tags": "01110110100100100000110011110000010110001101001101000110001101001101100012212112121121211212222111121122221221122221211121122112121112212211212211111111111111111111111111", "positions_angstrom": [[3.617, 1.126, 7.519], [0.057, 2.94, 11.11], [7.065, 0.487, 11.784], [7.729, 0.64, 10.303], [2.63, 7.328, 5.692], [7.009, 5.947, 11.85], [3.008, 1.968, 11.495], [6.095, 4.151, 5.929], [7.503, 7.076, 12.919], [1.507, 3.139, 6.315], [9.418, 0.23, 6.146], [1.886, 7.985, 10.206], [2.141, 4.634, 6.076], [0.182, 6.115, 6.138], [6.142, 2.99, 10.3], [10.441, 2.784, 5.983], [6.279, 2.517, 6.12], [1.749, 6.162, 6.468], [7.219, 9.412, 6.998], [8.988, 1.961, 8.069], [2.883, 0.431, 12.046], [6.938, 1.969, 12.495], [2.459, 2.173, 5.418], [8.832, 9.543, 7.099], [6.373, 4.558, 12.461], [4.197, 8.688, 10.867], [7.854, 9.813, 12.598], [3.426, 0.926, 14.518], [9.32, 8.074, 6.703], [2.61, 7.685, 8.788], [4.846, 8.746, 6.459], [6.202, 2.205, 7.718], [6.778, 5.261, 6.92], [7.485, 8.56, 13.602], [9.443, 6.507, 7.074], [10.131, 1.554, 10.362], [0.976, 3.716, 18.359], [1.699, 2.822, 7.91], [9.465, 6.393, 8.706], [7.808, 2.2, 5.668], [1.331, 7.474, 11.688], [5.784, 6.596, 11.027], [3.26, 8.761, 6.236], [0.055, 6.557, 11.227], [5.09, 1.649, 5.403], [9.194, 1.832, 6.444], [3.11, 1.565, 9.954], [4.09, 9.805, 11.983], [9.324, 9.931, 8.597], [8.201, 5.567, 10.855], [3.969, 6.852, 9.102], [2.619, 8.9, 7.713], [6.53, 4.688, 8.42], [0.892, 8.76, 12.535], [5.924, 3.105, 11.891], [3.077, 2.262, 8.546], [6.088, 8.315, 7.365], [6.265, 6.781, 6.875], [9.67, 5.715, 10.185], [10.311, 4.201, 10.126], [3.602, 1.123, 5.888], [1.616, 2.767, 11.629], [8.343, 5.433, 6.575], [1.749, 6.509, 8.076], [8.504, 8.583, 14.875], [2.628, 2.708, 16.509], [5.746, 3.326, 8.797], [9.035, 0.892, 9.332], [5.04, 7.589, 10.045], [5.972, 8.356, 8.998], [3.092, 10.142, 5.385], [4.138, 3.494, 8.646], [0.399, 1.358, 14.522], [0.226, 7.98, 22.591], [0.275, 9.731, 24.546], [1.138, 6.215, 18.507], [1.641, 9.729, 23.071], [3.694, 9.107, 13.4], [5.589, 9.354, 16.688], [6.89, 2.722, 23.09], [0.315, 8.156, 20.254], [5.479, 0.977, 22.601], [6.711, 0.741, 17.015], [6.824, 0.767, 19.058], [9.482, 4.473, 24.182], [3.688, 7.513, 18.261], [8.334, 9.727, 24.611], [1.935, 4.814, 20.056], [6.421, 4.332, 18.89], [8.001, 4.472, 22.803], [2.316, 6.555, 12.686], [6.89, 6.223, 23.089], [3.077, 9.727, 24.605], [8.336, 6.227, 24.611], [1.641, 2.728, 23.068], [1.48, 9.666, 20.935], [7.441, 6.152, 18.952], [6.732, 2.739, 20.92], [4.199, 9.849, 20.152], [6.893, 9.724, 23.085], [9.629, 9.934, 20.243], [1.539, 6.063, 15.984], [5.52, 2.723, 24.562], [5.474, 4.472, 22.603], [1.64, 6.229, 23.071], [2.756, 7.98, 22.787], [7.807, 2.297, 17.172], [8.004, 7.974, 22.798], [9.48, 7.975, 24.181], [5.176, 4.274, 20.447], [6.492, 6.058, 20.769], [5.476, 7.968, 22.602], [8.334, 2.722, 24.615], [9.482, 0.976, 24.18], [5.521, 6.221, 24.562], [7.891, 2.82, 19.117], [0.224, 4.478, 22.59], [5.373, 0.767, 20.563], [6.738, 9.681, 21.048], [1.257, 6.461, 20.977], [0.277, 2.728, 24.547], [1.984, 7.746, 17.054], [4.282, 2.364, 20.073], [4.223, 4.476, 24.183], [5.519, 9.725, 24.552], [2.838, 5.672, 14.428], [3.746, 5.716, 20.659], [2.758, 0.977, 22.785], [8.86, 7.514, 19.724], [4.223, 7.976, 24.183], [4.046, 6.976, 15.637], [9.252, 6.757, 17.026], [0.579, 1.062, 20.43], [2.754, 4.481, 22.787], [0.276, 6.227, 24.548], [7.91, 9.357, 19.516], [0.229, 0.982, 22.589], [4.224, 0.975, 24.182], [3.013, 9.337, 15.997], [1.565, 2.905, 20.909], [8.007, 0.975, 22.795], [4.246, 2.488, 15.426], [3.078, 2.728, 24.598], [3.077, 6.23, 24.603], [4.668, 7.796, 20.513], [3.125, 2.385, 18.305], [9.473, 8.478, 16.518], [9.788, 3.22, 12.542], [6.47, 6.239, 17.087], [1.561, 10.007, 14.078], [5.81, 0.97, 15.182], [3.442, 4.213, 18.784], [6.337, 7.975, 18.889], [0.505, 8.635, 18.142], [4.57, 9.868, 15.002], [8.281, 9.759, 17.425], [8.972, 4.69, 18.621], [6.022, 8.85, 14.189], [0.023, 4.975, 17.471], [1.913, 1.124, 18.87], [4.307, 2.754, 12.124], [4.824, 1.813, 17.379], [5.167, 7.502, 17.062], [9.522, 2.057, 19.784], [0.123, 3.129, 14.281], [1.678, 4.007, 14.07], [5.487, 0.081, 11.807], [4.262, 4.296, 14.689], [0.591, 8.661, 15.611], [9.993, 4.052, 15.819]]}, "structure_after_r2SCAN": {"cell_angstrom": [10.5, 10.5, 30.0], "elements": "O Si Si O O Si Si O O Si O O O O O O Si Si O O O O O Si O O O O O Si O O Si Si Si O O O O O Si O Si O O Si O Si O O O O O O Si Si Si O Si O Si O O O O O Si Si Si O O O O O O O Hf O O Hf Hf O Hf O Hf O O Hf O O O Hf O O Hf O Hf O O Hf O O O O Hf O O O Hf Hf O O O Hf O Hf O Hf O O O Hf O Hf O Hf O O O Hf O O Hf O O Hf O Hf O O O Hf O O Dy Nb Nb O O Dy O O O O Nb O O O Nb O O O Nb O Nb O O O O O", "tags": "01110110100100100000110011110000010110001101001101000110001101001101100012212112121121211212222111121122221221122221211121122112121112212211212211111111111111111111111111", "positions_angstrom": [[3.617, 1.126, 7.519], [0.047, 2.936, 11.076], [7.059, 0.496, 11.771], [7.726, 0.656, 10.293], [2.63, 7.328, 5.692], [7.008, 5.978, 11.851], [3.002, 1.983, 11.474], [6.095, 4.151, 5.929], [7.552, 7.073, 12.926], [1.507, 3.139, 6.315], [9.418, 0.23, 6.146], [1.856, 7.978, 10.184], [2.141, 4.634, 6.076], [0.182, 6.115, 6.138], [6.145, 2.984, 10.294], [10.441, 2.784, 5.983], [6.279, 2.517, 6.12], [1.749, 6.162, 6.468], [7.219, 9.412, 6.998], [8.988, 1.961, 8.069], [2.864, 0.45, 12.029], [6.93, 1.978, 12.482], [2.459, 2.173, 5.418], [8.832, 9.543, 7.099], [6.366, 4.579, 12.429], [4.155, 8.748, 10.794], [7.843, 9.819, 12.578], [3.452, 0.924, 14.467], [9.32, 8.074, 6.703], [2.61, 7.685, 8.788], [4.846, 8.746, 6.459], [6.202, 2.205, 7.718], [6.778, 5.261, 6.92], [7.52, 8.564, 13.602], [9.443, 6.507, 7.074], [10.146, 1.535, 10.345], [1.032, 3.716, 18.252], [1.699, 2.822, 7.91], [9.465, 6.393, 8.706], [7.808, 2.2, 5.668], [1.323, 7.458, 11.664], [5.775, 6.677, 11.075], [3.26, 8.761, 6.236], [0.05, 6.526, 11.223], [5.09, 1.649, 5.403], [9.194, 1.832, 6.444], [3.125, 1.55, 9.942], [4.076, 9.832, 11.946], [9.324, 9.931, 8.597], [8.174, 5.592, 10.828], [3.969, 6.852, 9.102], [2.619, 8.9, 7.713], [6.53, 4.688, 8.42], [0.898, 8.74, 12.516], [5.922, 3.118, 11.878], [3.077, 2.262, 8.546], [6.088, 8.315, 7.365], [6.265, 6.781, 6.875], [9.653, 5.706, 10.177], [10.268, 4.186, 10.09], [3.602, 1.123, 5.888], [1.617, 2.797, 11.561], [8.343, 5.433, 6.575], [1.749, 6.509, 8.076], [8.57, 8.622, 14.838], [2.636, 2.741, 16.392], [5.746, 3.326, 8.797], [9.036, 0.889, 9.328], [5.024, 7.617, 10.046], [5.972, 8.356, 8.998], [3.092, 10.142, 5.385], [4.138, 3.494, 8.646], [0.454, 1.356, 14.456], [0.198, 8.094, 22.497], [0.246, 9.845, 24.452], [1.205, 6.2, 18.374], [1.612, 9.844, 22.977], [3.716, 9.107, 13.35], [5.628, 9.414, 16.64], [6.861, 2.837, 22.996], [0.283, 8.279, 20.234], [5.45, 1.092, 22.507], [6.738, 0.811, 16.939], [6.817, 0.846, 18.975], [9.453, 4.588, 24.088], [3.736, 7.545, 18.189], [8.305, 9.841, 24.517], [1.967, 4.923, 19.973], [6.442, 4.433, 18.798], [7.972, 4.587, 22.709], [2.346, 6.546, 12.613], [6.861, 6.338, 22.995], [3.048, 9.842, 24.512], [8.307, 6.341, 24.517], [1.612, 2.843, 22.974], [1.462, 9.787, 20.853], [7.479, 6.226, 18.864], [6.716, 2.842, 20.828], [4.183, 9.936, 20.046], [6.864, 9.839, 22.991], [9.607, 10.046, 20.16], [1.569, 6.039, 15.894], [5.491, 2.837, 24.468], [5.445, 4.586, 22.509], [1.611, 6.344, 22.977], [2.727, 8.094, 22.693], [7.843, 2.355, 17.09], [7.976, 8.089, 22.704], [9.451, 8.09, 24.087], [5.189, 4.364, 20.348], [6.502, 6.158, 20.676], [5.447, 8.083, 22.508], [8.306, 2.837, 24.521], [9.453, 1.09, 24.086], [5.492, 6.335, 24.468], [7.888, 2.898, 19.028], [0.196, 4.592, 22.496], [5.344, 0.85, 20.467], [6.705, 9.759, 20.948], [1.256, 6.574, 20.855], [0.248, 2.843, 24.453], [2.023, 7.705, 16.999], [4.282, 2.454, 19.945], [4.194, 4.591, 24.089], [5.49, 9.839, 24.458], [2.879, 5.665, 14.358], [3.756, 5.814, 20.578], [2.729, 1.091, 22.691], [8.858, 7.614, 19.643], [4.194, 8.09, 24.089], [4.054, 6.983, 15.578], [9.316, 6.783, 16.943], [0.582, 1.176, 20.333], [2.725, 4.596, 22.693], [0.247, 6.341, 24.454], [7.898, 9.449, 19.431], [0.2, 1.097, 22.495], [4.196, 1.09, 24.088], [3.082, 9.337, 15.96], [1.569, 3.001, 20.806], [7.978, 1.09, 22.701], [4.276, 2.509, 15.355], [3.049, 2.842, 24.504], [3.048, 6.344, 24.509], [4.72, 7.884, 20.409], [3.084, 2.494, 18.214], [9.538, 8.52, 16.5], [9.783, 3.196, 12.505], [6.542, 6.325, 16.98], [1.594, 10.003, 14.05], [5.84, 0.995, 15.106], [3.459, 4.326, 18.681], [6.352, 8.035, 18.789], [0.539, 8.631, 18.092], [4.599, 9.893, 14.955], [8.316, 9.818, 17.356], [9.008, 4.746, 18.545], [6.046, 8.813, 14.183], [0.057, 4.973, 17.375], [1.906, 1.19, 18.76], [4.302, 2.767, 12.101], [4.836, 1.904, 17.289], [5.21, 7.554, 16.975], [9.516, 2.153, 19.695], [0.173, 3.124, 14.217], [1.721, 4.004, 13.969], [5.481, 0.094, 11.784], [4.315, 4.32, 14.616], [0.656, 8.659, 15.577], [10.03, 4.033, 15.744]]}, "notes_on_the_results": {"known_limit": "Where our DFT code holds a lanthanide's 4f shell in the core, it uses pslibrary's PAW files with an added f projector. That projector was set by agreement with VASP, so a repeat in VASP isn't wholly independent. "}, "run_times": ["melt and quench of 2 cells with the learned potential PET-MAD, 64 runs (170 atoms): 2,602 to 6,623 s each on 4 vCPUs (AMD EPYC, Intel Xeon).", "r²SCAN relaxation in our DFT code, 128 runs (170 atoms): 112 to 731 s each on 16 vCPUs (AMD EPYC, Intel Xeon).", "HSE06 single point in our DFT code, 4 runs (170 atoms): 587 to 910 s each on 16 vCPUs (AMD EPYC, Intel Xeon)."]}